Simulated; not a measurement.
{"material": "P4/mmm TiAlN₂(001) [rock salt (100)] on P-6m2 ZrTe(10-10)", "family": "joints between two conductors", "design": {"substrate": "ZrTe", "film": "TiAlN2", "fit": 1}, "method": "One abrupt interface between two stoichiometric slabs in vacuum, at 0 K, with the film strained to the substrate. Indices are on the axes of each space group's standard setting. Each crystal was relaxed beforehand in r²SCAN+rVV10 in VASP. The learned potential PET-MAD ranked its faces and endings, and with D3 chose the arrangement, and but for magnetic metals and some other magnets set the film's thinning and inner displacements and each slab's far face, which DFT holds as they are. On earlier builds of our DFT code (PAW, 480 eV, dipole correction), r²SCAN+rVV10 first relaxed up to 6 Å on each side of the interface, and the same atoms of each slab alone, for up to three pairs of endings. The values are those of the pair with the highest work of separation less the cost of its two cuts, which is the potential's less what the bare slabs gain in DFT.", "check_against_measurements": {"summary": "The works were compared with published values for 30 pairs. The 6 pairs of solid elements, whose values rest on estimated surface energies, were 0.27 J/m² off (root mean square), but the 24 of a metal on a carbide, nitride or boride, mostly measured as liquid drops and then raised by 28% (the median by which the solid metals' calculated surface energies exceed their liquids' measured surface tensions), were 1.3 J/m² too high on average, and their differences hardly beat predicting none (1.15 against 1.26 J/m²). The work functions of 41 faces, nearly all of elements, were 0.31 eV off, and 0.11 eV too low on average. Works between other compounds, and the distance, are unchecked. About a fifth of the library was added after this comparison: most of its magnets, ordered alloys and semimetals, every crystal of over 24 atoms, and those with Pr, Nd or a noble gas.", "properties": {"work of separation": {"bar": "missed, with an error in a change of 1.18 J/m², against a bar of 0.45 and 1.44 for predicting no change", "least_change_taken_as_resolved": "1.45 J/m²"}, "contact potential": {"bar": "missed, with an error in a change of 0.41 eV, against a bar of 0.30 and 0.82 for predicting no change", "least_change_taken_as_resolved": "0.45 eV"}}}, "warnings": ["Under this face, TiAlN₂'s ordered cell has planes with unlike shares of Al and Ti, where a random alloy's are alike. So its bare levels and the values belong to this ordering and ending, and needn't be the alloy's.", "TiAlN₂ is a small ordered cell, which stands for a crystal whose mixed atoms are usually disordered.", "Nothing tests how far the two crystals would react in time, or whether this interface could be grown. Other faces, endings or oxygen contents can give very different values."], "caution": "Some of these results are doubtful; see the notes after them.", "substrate": {"formula": "ZrTe", "space_group": "P-6m2", "lattice_lengths_A": [3.785, 3.785, 3.873], "face": "(10-10)", "cells_in_the_ending": 1, "outer_planes_before_relaxing": "Te, Zr at 1.1 Å", "on_the_relaxed_bare_face": "each element's outermost atom lies at a depth of 0.0 Å for Te and 1.2 Å for Zr", "bare_work_function_eV": 4.61}, "film": {"formula": "TiAlN2", "space_group": "P4/mmm", "lattice_lengths_A": [2.923, 2.923, 4.207], "face": "(001)", "cells_in_the_ending": 1, "outer_planes_before_relaxing": "TiN, AlN at 2.1 Å", "on_the_relaxed_bare_face": "each element's outermost atom lies at a depth of 0.0 Å for N, 0.0 Å for Ti and 2.1 Å for Al", "note": "The lattice lengths are the unstrained crystal's, and the bare levels the strained film's.", "bare_work_function_eV": 1.81}, "fit": "9 cells of TiAlN₂(001) on 5 of ZrTe(10-10), with [010] along [2-423], in 73.3 Å² and 148 atoms; the film is strained by −1.2% and −3.5% in the plane and +2.2% along its normal", "values": {"work_of_separation_J_per_m2": 1.14, "shortest_distance_across_A": 2.94, "contact_potential_eV": -2.8}, "standard_errors": {}, "definitions": {"work_of_separation_J_per_m2": "The energy to part the interface into two relaxed slabs, with the film still strained.", "shortest_distance_across_A": "The shortest distance between an atom of the substrate and one of the film.", "contact_potential_eV": "The film's work function less the substrate's, on the bare faces that join."}, "search": ["the learned potential PET-MAD, with D3's dispersion, relaxed 32 placings of 2 pairs of endings, and has a work of separation of 1.21 J/m² for this one", "ZrTe ends, before relaxing and in one cell of its face, in Te, Zr at 1.1 Å", "TiAlN₂ ends, before relaxing and in one cell of its face, in TiN, AlN at 2.1 Å", "TiAlN₂'s indices are on its ordered cell's axes, and its (001) is the (100) face of its parent rock salt"], "other_endings": ["in the same DFT with TiAlN₂ ending in AlN, TiN at 2.1 Å, which ranks 0.50 J/m² behind: contact potential −2.26 eV and work of separation 0.68 J/m², with a bare work function of 2.35 eV for TiAlN₂ and Al–Te nearest across (its joined cell's furthest atom, of Al, moved 0.29 Å)"], "bonding": "shortest distance across 2.94 Å (Ti–Te, the film's atom first); contacts within 1.17 times their covalent radii and 0.7 Å of both atoms' shortest: Ti–Te 5.5 per nm² at 2.94–2.97 Å", "structure": {"cell_A": [[-7.571, 3.873, 0.0], [-3.785, -7.747, 0.0], [0.0, 0.0, 38.4]], "symbols": "Zr Te Zr Te Zr Te Zr Te Zr Te Zr Te Zr Te Zr Te Zr Te Zr Te Zr Te Zr Te Zr Te Zr Te Zr Te Zr Te Zr Te Zr Te Zr Te Zr Te Al N Ti N Al N Ti N Al N Ti N Al N Ti N Al N Ti N Al N Ti N Al N Ti N Al N Ti N Al N Ti N Al N Ti N Al N Ti N Al N Ti N Al N Ti N Al N Ti N Al N Ti N Al N Ti N Al N Ti N Al N Ti N Al N Ti N Al N Ti N Al N Ti N Al N Ti N Al N Ti N Al N Ti N Al N Ti N Al N Ti N Al N Ti N", "substrate_atoms": 40, "positions_from_the_learned_potential_A": [[-5.69, -3.87, 7.01], [-3.8, -1.94, 7.76], [-7.57, -3.87, 9.97], [-5.68, -1.94, 11.09], [-5.68, -3.88, 13.27], [-3.78, -1.94, 14.35], [-7.57, -3.85, 16.49], [-5.68, -1.94, 17.73], [-5.69, 0.0, 7.01], [-3.8, 1.94, 7.76], [-7.57, -0.0, 9.97], [-5.68, 1.94, 11.09], [-5.67, 0.0, 13.27], [-7.57, -5.81, 14.36], [-7.53, 0.01, 16.49], [-5.62, 1.99, 17.75], [-1.9, -3.87, 7.01], [-7.58, 1.94, 7.76], [-3.79, -3.87, 9.97], [-1.9, -1.94, 11.09], [-9.46, 0.0, 13.26], [-7.56, 1.94, 14.35], [-3.81, -3.87, 16.49], [-1.83, -1.98, 17.75], [-1.9, 0.0, 7.01], [-3.8, -5.81, 7.76], [-3.79, -0.0, 9.97], [-5.68, -5.81, 11.09], [-1.89, -0.0, 13.27], [-3.79, -5.81, 14.36], [-3.77, -0.02, 16.49], [-5.7, -5.86, 17.76], [-9.48, -3.87, 7.01], [-7.58, -1.94, 7.76], [-0.0, -0.0, 9.97], [-9.47, -1.94, 11.09], [-9.46, -3.87, 13.27], [-7.57, -1.93, 14.35], [-11.34, -3.87, 16.51], [-9.5, -1.87, 17.75], [-6.87, -4.5, 31.3], [-7.5, -2.56, 31.39], [-7.5, -2.56, 29.19], [-6.87, -4.5, 29.19], [-6.87, -4.5, 27.07], [-7.5, -2.56, 27.07], [-7.5, -2.56, 24.95], [-6.87, -4.5, 24.96], [-6.88, -4.51, 22.81], [-7.51, -2.57, 22.84], [-7.5, -2.56, 20.77], [-6.88, -4.49, 20.77], [-9.39, -3.2, 31.3], [-10.03, -1.27, 31.39], [-10.02, -1.27, 29.19], [-9.39, -3.21, 29.19], [-9.39, -3.21, 27.07], [-10.02, -1.27, 27.07], [-10.02, -1.27, 24.95], [-9.39, -3.21, 24.96], [-9.39, -3.21, 22.82], [-10.02, -1.27, 22.84], [-10.01, -1.28, 20.69], [-9.39, -3.22, 20.82], [-4.34, -5.79, 31.3], [-4.98, -3.85, 31.39], [-4.97, -3.85, 29.19], [-4.34, -5.79, 29.19], [-4.34, -5.79, 27.07], [-4.98, -3.85, 27.07], [-4.97, -3.86, 24.95], [-4.34, -5.79, 24.96], [-4.34, -5.79, 22.82], [-4.97, -3.86, 22.85], [-4.98, -3.85, 20.78], [-4.33, -5.78, 20.82], [-5.61, -1.91, 31.3], [-6.24, 0.02, 31.39], [-6.24, 0.02, 29.19], [-5.61, -1.92, 29.19], [-5.61, -1.92, 27.07], [-6.24, 0.02, 27.07], [-6.24, 0.02, 24.95], [-5.61, -1.92, 24.96], [-5.61, -1.91, 22.85], [-6.24, 0.03, 22.84], [-6.24, 0.02, 20.77], [-5.61, -1.91, 20.89], [-8.13, -0.62, 31.3], [-8.76, 1.31, 31.39], [-8.76, 1.31, 29.19], [-8.13, -0.63, 29.19], [-8.13, -0.63, 27.07], [-8.76, 1.31, 27.07], [-8.76, 1.31, 24.95], [-8.13, -0.63, 24.96], [-8.14, -0.62, 22.81], [-8.77, 1.31, 22.84], [-8.78, 1.32, 20.69], [-8.12, -0.62, 20.77], [-3.08, -3.2, 31.3], [-3.72, -1.27, 31.39], [-3.71, -1.27, 29.19], [-3.08, -3.21, 29.19], [-3.08, -3.21, 27.07], [-3.71, -1.27, 27.07], [-3.71, -1.27, 24.95], [-3.08, -3.21, 24.96], [-3.07, -3.21, 22.81], [-3.71, -1.26, 22.85], [-3.72, -1.27, 20.77], [-3.09, -3.21, 20.78], [-4.34, 0.67, 31.3], [-8.76, -5.14, 31.39], [-8.76, -5.15, 29.19], [-4.34, 0.67, 29.19], [-4.34, 0.67, 27.07], [-8.76, -5.14, 27.07], [-8.76, -5.15, 24.95], [-4.34, 0.67, 24.96], [-4.34, 0.68, 22.81], [-8.76, -5.15, 22.84], [-8.77, -5.16, 20.68], [-4.34, 0.66, 20.77], [-6.87, 1.96, 31.3], [-11.29, -3.85, 31.39], [-11.28, -3.85, 29.19], [-6.87, 1.96, 29.19], [-6.87, 1.96, 27.07], [-11.28, -3.85, 27.07], [-11.28, -3.85, 24.95], [-6.87, 1.96, 24.96], [-6.87, 1.96, 22.82], [-11.29, -3.85, 22.85], [-11.29, -3.85, 20.77], [-6.89, 1.96, 20.83], [-1.82, -0.62, 31.3], [-6.24, -6.43, 31.39], [-6.24, -6.44, 29.19], [-1.82, -0.63, 29.19], [-1.82, -0.63, 27.07], [-6.24, -6.44, 27.07], [-6.24, -6.43, 24.95], [-1.82, -0.62, 24.96], [-1.82, -0.62, 22.82], [-6.24, -6.43, 22.84], [-6.23, -6.42, 20.68], [-1.83, -0.61, 20.82]], "relaxed_positions_A": [[-5.69, -3.87, 7.01], [-3.8, -1.94, 7.76], [-7.57, -3.87, 9.97], [-5.68, -1.94, 11.09], [-5.68, -3.88, 13.29], [-3.79, -1.94, 14.36], [-7.59, -3.86, 16.5], [-5.7, -1.95, 17.73], [-5.69, 0.0, 7.01], [-3.8, 1.94, 7.76], [-7.57, -0.0, 9.97], [-5.68, 1.94, 11.09], [-5.68, 0.0, 13.28], [-7.57, -5.81, 14.37], [-7.55, 0.01, 16.51], [-5.64, 1.97, 17.76], [-1.9, -3.87, 7.01], [-7.58, 1.94, 7.76], [-3.79, -3.87, 9.97], [-1.9, -1.94, 11.09], [-9.47, -0.0, 13.28], [-7.57, 1.94, 14.37], [-3.81, -3.88, 16.51], [-1.87, -1.97, 17.76], [-1.9, 0.0, 7.01], [-3.8, -5.81, 7.76], [-3.79, -0.0, 9.97], [-5.68, -5.81, 11.09], [-1.9, -0.0, 13.28], [-3.79, -5.82, 14.37], [-3.78, -0.02, 16.51], [-5.71, -5.85, 17.75], [-9.48, -3.87, 7.01], [-7.58, -1.94, 7.76], [-0.0, -0.0, 9.97], [-9.47, -1.94, 11.09], [-9.46, -3.87, 13.28], [-7.57, -1.93, 14.36], [-11.35, -3.88, 16.54], [-9.49, -1.9, 17.75], [-6.87, -4.49, 31.35], [-7.5, -2.56, 31.43], [-7.5, -2.56, 29.23], [-6.87, -4.5, 29.23], [-6.87, -4.5, 27.11], [-7.5, -2.56, 27.11], [-7.5, -2.56, 24.95], [-6.87, -4.49, 24.98], [-6.87, -4.51, 22.77], [-7.5, -2.56, 22.82], [-7.49, -2.56, 20.67], [-6.87, -4.49, 20.72], [-9.39, -3.2, 31.35], [-10.02, -1.27, 31.43], [-10.02, -1.27, 29.23], [-9.39, -3.21, 29.23], [-9.39, -3.21, 27.11], [-10.02, -1.27, 27.11], [-10.02, -1.26, 24.95], [-9.39, -3.21, 24.98], [-9.39, -3.21, 22.79], [-10.01, -1.27, 22.82], [-10.01, -1.28, 20.59], [-9.39, -3.22, 20.78], [-4.34, -5.78, 31.35], [-4.98, -3.85, 31.43], [-4.97, -3.85, 29.23], [-4.34, -5.79, 29.23], [-4.34, -5.79, 27.11], [-4.97, -3.85, 27.11], [-4.97, -3.86, 24.95], [-4.34, -5.79, 24.98], [-4.34, -5.78, 22.78], [-4.97, -3.86, 22.82], [-4.98, -3.85, 20.68], [-4.33, -5.79, 20.78], [-5.6, -1.91, 31.35], [-6.24, 0.02, 31.43], [-6.23, 0.02, 29.23], [-5.6, -1.91, 29.23], [-5.6, -1.91, 27.11], [-6.24, 0.02, 27.11], [-6.24, 0.03, 24.95], [-5.6, -1.91, 24.97], [-5.6, -1.91, 22.82], [-6.24, 0.03, 22.82], [-6.23, 0.02, 20.67], [-5.6, -1.91, 20.87], [-8.13, -0.62, 31.35], [-8.76, 1.32, 31.43], [-8.76, 1.31, 29.23], [-8.13, -0.62, 29.23], [-8.13, -0.62, 27.11], [-8.76, 1.31, 27.11], [-8.76, 1.31, 24.96], [-8.13, -0.63, 24.98], [-8.14, -0.62, 22.76], [-8.76, 1.31, 22.82], [-8.77, 1.33, 20.59], [-8.12, -0.62, 20.72], [-3.08, -3.2, 31.35], [-3.72, -1.27, 31.43], [-3.71, -1.27, 29.23], [-3.08, -3.21, 29.23], [-3.08, -3.21, 27.11], [-3.71, -1.27, 27.11], [-3.71, -1.27, 24.95], [-3.08, -3.2, 24.98], [-3.07, -3.21, 22.77], [-3.7, -1.26, 22.82], [-3.71, -1.27, 20.69], [-3.08, -3.21, 20.74], [-4.34, 0.67, 31.35], [-8.76, -5.14, 31.43], [-8.76, -5.14, 29.23], [-4.34, 0.67, 29.23], [-4.34, 0.67, 27.11], [-8.76, -5.14, 27.11], [-8.76, -5.15, 24.96], [-4.34, 0.67, 24.98], [-4.34, 0.68, 22.77], [-8.76, -5.15, 22.82], [-8.78, -5.15, 20.59], [-4.34, 0.67, 20.72], [-6.87, 1.96, 31.35], [-11.29, -3.85, 31.43], [-11.28, -3.85, 29.23], [-6.87, 1.96, 29.23], [-6.87, 1.96, 27.11], [-11.28, -3.85, 27.11], [-11.28, -3.85, 24.96], [-6.87, 1.96, 24.98], [-6.87, 1.96, 22.78], [-11.28, -3.85, 22.83], [-11.28, -3.85, 20.7], [-6.88, 1.96, 20.79], [-1.82, -0.62, 31.35], [-6.24, -6.43, 31.43], [-6.23, -6.43, 29.23], [-1.82, -0.62, 29.23], [-1.82, -0.62, 27.11], [-6.24, -6.43, 27.11], [-6.24, -6.42, 24.95], [-1.82, -0.62, 24.98], [-1.82, -0.62, 22.79], [-6.24, -6.43, 22.82], [-6.22, -6.42, 20.6], [-1.82, -0.61, 20.79]], "largest_force_eV_per_A": 0.04}, "notes_on_the_results": {"warnings": [""]}, "run_times": ["structure search with the learned potential PET-MAD and D3 (148 atoms): 256 s on 16 vCPUs (AMD EPYC).", "r²SCAN+rVV10 relaxation of a slab in our DFT code, 2 runs (108 to 148 atoms): 53 to 313 s each on 16 vCPUs (AMD EPYC).", "r²SCAN+rVV10 single point of a slab in our DFT code, 3 runs (108 to 148 atoms): 41 to 303 s each on 16 vCPUs (AMD EPYC, Intel Xeon).", "r²SCAN+rVV10 relaxation of a slab in our DFT code, 2 runs (40 to 108 atoms): 119 to 201 s each on 16 vCPUs (AMD EPYC, Intel Xeon).", "r²SCAN+rVV10 single point of a slab in our DFT code, 2 runs (40 to 108 atoms): 229 to 390 s each on 16 vCPUs (Intel Xeon).", "r²SCAN+rVV10 relaxation of a slab in our DFT code (148 atoms): 972 s on 16 vCPUs (AMD EPYC).", "r²SCAN+rVV10 single point of a slab in our DFT code, 2 runs (148 atoms): 215 to 292 s each on 16 vCPUs (AMD EPYC).", "r²SCAN+rVV10 single point of a slab in our DFT code, 4 runs (40 to 108 atoms): 40 to 119 s each on 8 vCPUs (AMD EPYC).", "r²SCAN+rVV10 relaxation of a slab in our DFT code (40 atoms): 49 s on 8 vCPUs (AMD EPYC)."]}